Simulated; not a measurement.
{"formula": "Sr3Pd3Zn", "space_group": "Cmcm", "property": "surface energy and work function", "of": {"face": "(0 1 0)", "termination": "2 Sr, with Pd at 0.91 Å beneath it as cut"}, "method": {"name": "r²SCAN on a slab", "program": "dft", "known_error": "In our r²SCAN tests, work functions were 0.2 eV too low on average and up to 0.7 (37 faces of 16 crystals), and five elements' mean surface energies within 21% of measurement; compounds' are untested."}, "notes": ["The surface stress is rough: in our test on one face of a metal, it went from 0.8 to 1.9 N/m with the mesh and the thickness.", "The cut isn't flat, but goes round some atoms.", "The cut breaks 19.0 Sr–Sr (3.80 to 3.90 Å), 15.9 Sr–Pd (3.13 to 3.37 Å) and 12.7 Sr–Zn (3.57 Å) bonds per nm², for the two new faces together.", "The slab is bare and stoichiometric. A learned potential (PET-OMat) chose its cut and starting positions, from which r²SCAN relaxed it. A reconstruction may have been missed, and no other thickness was tried."], "caution": "The crystal's structure or ground state is in some doubt; see the notes after the results.", "structure": {"cell": {"a": 4.373, "b": 11.117, "c": 14.421}, "sites": [["Sr", "4c", 0, 0.0061, 0.25], ["Sr", "8f", 0, 0.2848, 0.1045], ["Pd", "4c", 0, 0.7028, 0.25], ["Pd", "8f", 0, 0.4289, 0.5824], ["Zn", "4a", 0, 0, 0]], "relaxed_in": "r²SCAN", "starting_structure": "a guess, made by putting other elements into another crystal's structure, and relaxing or resizing it with learned potentials", "slab": {"atoms": 28, "thickness_A": 11.1, "surface_cell": {"a": 4.37, "b": 14.42, "gamma": 90.0}}}, "values": {"surface_energy_J_per_m2": 0.64, "work_function_eV": 2.32, "tensile_surface_stress_averaged_over_directions_N_per_m": 1.2, "outer_atoms_move_out_from_slab_middle_A": {"Sr": -0.25}}, "ground_state": {"method": "r²SCAN", "program": "dft", "energy_above_hull_meV_per_atom": 0, "magnetic_order": "none"}, "notes_on_the_results": {"notes": ["The remaining notes are on the crystal's structure and ground state.", "Learned potentials relaxed some other structures of this formula and put them higher, and DFT didn't calculate them, so one may still be lower."]}, "run_times": {"this_property": ["The learned potential PET-OMat, first guess at the structure, which DFT may not use (14 atoms): 14 s on 4 vCPUs (AMD EPYC).", "The learned potential PET-OMat, screening and relaxations of candidate slabs, 3 runs (at most 112 atoms): from 31 s (1 face) to 4.8 min (14 faces) on 16 vCPUs, summing to 6.0 min.", "r²SCAN relaxation in a fixed cell, 4 runs (cell with vacuum, 4 steps): from 18 s (14 atoms, 81 k-points) to 64 s (70 atoms, 12 k-points) on 16 vCPUs (AMD EPYC), summing to 2.5 min.", "r²SCAN single point, 8 runs: from 22 s (14 atoms, 600 k-points) to 83 s (28 atoms, 350 k-points) on 16 vCPUs (AMD EPYC), summing to 5.5 min.", "Together these used 3.8 vCPU-hours.", "These runs were for 4 cuts of its faces together."]}}